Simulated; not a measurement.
{"formula": "V7Sn", "space_group": "I4/mmm", "property": "magnetocrystalline anisotropy and orbital moments", "method": {"name": "r²SCAN with spin–orbit coupling, in the projected form, by second variation, summed by tetrahedra", "program": "dft", "known_error": "On 20 ferromagnetic metals in our tests, given their measured structures and orders, it had the measured easy direction for 16 and the anisotropy constant within a factor of two for 10, but another order can reverse its sign. r²SCAN has no unique form for spins that can tilt. On 60 random magnets with small cells, in the DFT code but with smearing, older PAW data and coarser k-meshes, the spin–orbit part in its multicollinear form, which we trust less, differed from the projected form's by a median of 21%, and had the other sign for 6. In the projected form, second variation came within 10% of self-consistent runs for 56 of the 58 of those that had both."}, "notes": ["The anisotropy is for 0 K, and includes the dipolar energy. We haven't tested the orbital moments against measurements.", "The remaining notes are on the crystal's structure and ground state.", "r²SCAN can give a metal moments that are too large, or that the real one lacks, and can choose the wrong order."], "caution": "The crystal's structure or ground state is in some doubt; see the notes after the results.", "values": {"anisotropy_constant_MJ_per_m3": 0.059, "anisotropy_energy_meV_per_magnetic_atom": 0.0085, "easy_axis": "c", "hard_axis": "a", "direction_is_clear_of_the_k_point_error": true, "spin_magnetisation_T": 0.08, "orbital_moments_μB": {"spins along c": {"V1": -0.013, "V2": -0.003, "V3": -0.014}, "spins along b": {"V1": -0.015, "V2": -0.004, "V3": -0.014}}}, "structure": {"cell": {"a": 4.309, "c": 12.468}, "sites": [["V", "2a", 0, 0, 0], ["V", "4e", 0, 0, 0.248], ["V", "8g", 0, 0.5, 0.1378], ["Sn", "2b", 0, 0, 0.5]], "relaxed_in": "r²SCAN", "starting_structure": "a calculated one from the Alexandria database"}, "ground_state": {"method": "r²SCAN", "program": "dft", "energy_above_hull_meV_per_atom": null, "magnetic_order": "ferrimagnetic", "kind_of_order_is_decided_in_this_method": false}, "notes_on_the_results": {"notes": ["In the calculated order, spins are opposed in half of the V1–V3 pairs at 2.76 Å and in all of the V3–V3 pairs at 2.80 Å. An element's sites are numbered as they come in the structure. The real crystal's pattern can be another.", "Spin–orbit coupling is added to the collinear state by second variation. In r²SCAN the spin moments within atomic spheres are V1 0.79; V2 0.14; V3 0.97 and −1.15 μB.", "The easiest direction is c. Spins along b cost 0.0085 meV per magnetic atom more, and along a, the hardest, 0.0096. The barrier between the first two is K = 0.059 MJ/m³, to within about 0.005 from the k-points and how they are summed. The order has less symmetry than the crystal, and these directions are for one of its domains.", "In meV per magnetic atom, the energy along b less that along c is made of +0.0081 from spin–orbit coupling in second variation with smearing, +0.0014 from removing the smearing and −0.0010 from the dipolar fields between the atoms (without a sample's shape). Half the change in each element's spin–orbit energy is V +0.0093, Sn −0.0013. That splits what two elements cause together equally between them, and would add up to the first part if second order were exact.", "Orbital moments are means over a site's atoms, projected on orthogonalised (Löwdin) atomic orbitals, in second variation, and positive where parallel to the atom's spin.", "The anisotropy field 2|K|/M would be 1.94 T and the hardness 3.57, but no field, magnetic hardness or energy product is given as a value where μ₀M is under 0.2 T.", "The dipolar part is summed over the spin density of the run without spin–orbit coupling. It leaves out each atom's field on itself, taking an atom to be all the points that lie nearest to it. With touching spheres as the atoms, it would be −0.0014 meV per magnetic atom, in place of −0.0010.", "In its projected form, r²SCAN sees the spin density only along the direction that is being tested, so a tilt of the spins away from that direction has no exchange field.", "The finest k-mesh has 3,456 points. The directions' energies are summed on it by tetrahedra, which have no smearing but converge more slowly with the k-mesh. The density, the spin and orbital moments and the elements' shares have a Gaussian smearing of 0.1 eV. The PAW data and the cutoff, of 429 eV, are the defaults of the DFT code.", "The remaining notes are on the crystal's structure and ground state.", "The magnetic order is undecided, since most of the net moment is that of V spins, alone or in chains or layers, on which the other spins' couplings largely cancel, and no order was obtained that differs only in that these alternate.", "In its magnetic order, a distortion strains the crystal by up to 0.4%, which is averaged out in the structure that is given.", "The energy above the hull isn't given."]}, "run_times": {"this_property": ["r²SCAN single point (8 atoms, 432 k-points, spin-polarised): 29 s on 4 vCPUs (Intel Xeon).", "NumPy and SciPy, dipolar sum over the spin density: 5 s on 4 vCPUs (Intel Xeon).", "r²SCAN single point with force-theorem magnetic anisotropy, continued from the converged state (8 atoms, 432 k-points, 3,456-point k-mesh for the non-self-consistent bands, spin-polarised): 4.8 min on 4 vCPUs (Intel Xeon).", "Together these used 22 vCPU-minutes."]}}